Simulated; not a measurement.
{"formula": "Sr5Pb4", "space_group": "Pnma", "property": "Bader charges", "method": {"name": "r²SCAN, with Bader's analysis of the density", "program": "our DFT code", "known_error": "In our tests on over 100 crystals, our DFT code's and VASP's mean charges of an element differed by 0.01 e in the median, and by about 0.3 e at most, in perchlorates, where our DFT code's match a calculation with all the electrons."}, "notes": ["Sites are numbered by element in the order of the structure's list, and are given only where an element's atoms differ by 0.05 e or more.", "A Bader charge is not an oxidation state: in a salt it's usually smaller, and in an alloy it also counts how the atoms share the space.", "Our own script averages the atoms' charges, and gives any maximum of the density on a bond between two like atoms of a non-metal or metalloid to those atoms.", "Electrons between the atoms, as in an electride, count as an atom's unless the density has a maximum there.", "The values leave out spin–orbit coupling."], "caution": "The crystal's structure or ground state is in some doubt; see the notes after the results.", "structure": {"cell": {"a": 8.539, "b": 17.548, "c": 9.039}, "sites": [["Sr", "4c", 0.1515, 0.25, 0.0066], ["Sr", "8d", -0.0156, 0.0954, 0.3179], ["Sr", "8d", 0.1783, 0.621, 0.1704], ["Pb", "4c", 0.0249, 0.25, 0.608], ["Pb", "4c", 0.2679, 0.25, 0.3648], ["Pb", "8d", 0.1607, 0.0415, 0.9732]], "relaxed_in": "r²SCAN", "starting_structure": "a calculated one from the Materials Project"}, "values": {"mean_charges_e": {"Sr": 1.32, "Pb": -1.66}, "charges_of_unlike_sites_e": {"Sr1": 1.28, "Sr2": 1.36, "Sr3": 1.31, "Pb1": -1.65, "Pb2": -1.57, "Pb3": -1.7}, "mean_basin_volumes_Å3": {"Sr": 23.4, "Pb": 55.3}}, "ground_state": {"method": "r²SCAN", "program": "our DFT code", "energy_above_hull_meV_per_atom": 29, "magnetic_order": "ferromagnetic", "kind_of_order_is_decided_in_this_method": false}, "notes_on_the_results": {"notes": ["The remaining notes are on the crystal's structure and ground state.", "The magnetic order is undecided, since a rougher run with opposed spins, which are slight within the atomic spheres, ended near or below parallel spins and wasn't followed up. DFT often gives a metal weak moments that the real one lacks, so this one's may not be real.", "Spin–orbit coupling takes the ground state's density of states at the Fermi level from 0.70 to 0.85 per eV per atom. So large a change may come from a sharp peak, and is then unreliable."]}, "run_times": {"this_property": ["Our DFT code, r²SCAN single point with Bader charges (36 atoms, 64 k-points, spin-polarised): 6.2 min on 16 vCPUs (Intel Xeon)."]}}